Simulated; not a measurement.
{"formula": "BaCa2P2", "space_group": "P-3m1", "property": "Seebeck coefficient against doping and temperature", "of": {"carriers": "holes"}, "method": {"name": "Boltzmann equation at a constant relaxation time, on r²SCAN's bands with spin–orbit coupling and without rVV10", "program": "The DFT code and BoltzTraP2 26.3.1", "known_error": "In our only tests with gaps over 1 eV in r²SCAN, on three oxides and TiCoSb, whose gaps reach 2.2 eV, it fell short of all 14 measured coefficients, typically by a third."}, "notes": ["BoltzTraP2 interpolated the bands from 185 k-points that symmetry leaves distinct, and misses further points near the edges by about 6 meV.", "Each mass is that of one parabolic band with as many holes and the same conductivity or Seebeck coefficient.", "The values without an axis are for grains of all orientations side by side.", "While one sign of carrier conducts, the coefficient depends on how the relaxation time changes with energy, and not on its length. The second set of values has scattering in proportion to the density of states, which in doped crystals missed measurements by more, nearly always falling short, and sometimes had the wrong sign.", "Doping only moves the Fermi level in the static crystal's bands, which is crude at 10²¹ per cm³. Phonon drag and polarons are left out, and whether the crystal can be so doped or so heated isn't calculated.", "The remaining notes are on the crystal's structure and ground state.", "The gap in r²SCAN+rVV10 is typically 20 to 30% too narrow, by our tests."], "caution": "Some of these results are doubtful; see the notes after them.", "structure": {"cell": {"a": 4.752, "c": 7.807}, "sites": [["Ba", "1a", 0, 0, 0], ["Ca", "2d", "1/3", "2/3", 0.3622], ["P", "2d", "1/3", "2/3", 0.7418]], "relaxed_in": "r²SCAN+rVV10", "starting_structure": "a calculated one, made by putting other elements into a structure from the Materials Project or the Crystallography Open Database and relaxing it with the learned potential PET-OMat"}, "values": {"net_doping_per_cm3": [1e+18, 1e+19, 1e+20, 1e+21], "seebeck_coefficient_microvolt_per_K": {"300 K": [751, 552, 355, 167], "600 K": [822, 624, 426, 229], "900 K": [861, 664, 465, 268]}, "seebeck_coefficient_with_scattering_by_density_of_states_microvolt_per_K": {"300 K": [671, 473, 278, 104], "600 K": [775, 577, 379, 188], "900 K": [817, 634, 436, 242]}, "seebeck_coefficient_by_axis_microvolt_per_K": {"a": {"300 K": [756, 557, 360, 169], "600 K": [820, 622, 423, 226], "900 K": [855, 657, 459, 261]}, "c": {"300 K": [729, 531, 336, 156], "600 K": [833, 635, 437, 245], "900 K": [885, 688, 490, 295]}}, "conductivity_over_relaxation_time_1e18_per_ohm_m_s": {"300 K": [0.013, 0.13, 1.3, 11], "600 K": [0.0075, 0.075, 0.74, 6.8], "900 K": [0.0053, 0.053, 0.53, 5.0]}, "conductivity_over_relaxation_time_by_axis_1e18_per_ohm_m_s": {"a": {"300 K": [0.016, 0.16, 1.5, 14], "600 K": [0.0092, 0.091, 0.91, 8.4], "900 K": [0.0064, 0.064, 0.64, 6.0]}, "c": {"300 K": [0.0075, 0.074, 0.72, 5.7], "600 K": [0.0041, 0.041, 0.41, 3.8], "900 K": [0.0032, 0.032, 0.32, 3.1]}}, "fermi_level_below_the_valence_band_top_eV": {"300 K": [-0.16, -0.1, -0.04, 0.03], "600 K": [-0.39, -0.27, -0.16, -0.03], "900 K": [-0.64, -0.46, -0.28, -0.1]}, "conductivity_mass_in_electron_masses": {"300 K": [2.2, 2.2, 2.2, 2.6], "600 K": [3.8, 3.8, 3.8, 4.1], "900 K": [5.3, 5.3, 5.3, 5.6]}, "seebeck_mass_in_electron_masses": {"300 K": [7.3, 7.3, 7.3, 7.1], "600 K": [6.4, 6.4, 6.4, 6.2], "900 K": [5.8, 5.8, 5.8, 5.6]}, "highest_power_factor_over_relaxation_time_1e10_W_per_m_K2_s": {"300 K": 31, "600 K": 36, "900 K": 36}, "doping_at_that_power_factor_per_cm3": {"300 K": 8e+20, "600 K": 1e+21, "900 K": 1e+21}, "seebeck_coefficient_at_that_power_factor_microvolt_per_K": {"300 K": 182, "600 K": 229, "900 K": 268}, "gap_of_these_bands_eV": 1.8}, "ground_state": {"method": "r²SCAN+rVV10", "program": "dft", "energy_above_hull_meV_per_atom": 0, "magnetic_order": "none"}, "notes_on_the_results": {"notes": ["The bands have a gap of 1.80 eV, against a gap of 1.80 eV without spin–orbit coupling.", "Within 0.3 eV of their top, the valence bands have maxima at Γ (one valley), at M (3 valleys, 0.01 eV lower), at A (one valley, 0.06 eV lower), at a point near k = (0.15, 0.15, 0.5) (one valley, 0.06 eV lower) and further off at other points. Here k is in the reciprocal axes of the conventional cell. Valleys with a barrier of under 15 meV between them count as one.", "At 900 K and light doping, the undoped crystal's own electrons and holes shrink the second set's values, which then hang on the gap.", "The highest power factor is sought among the dopings of 10¹⁷ to 10²¹ per cm³ that give the coefficient the carriers' own sign, and leave the Fermi level within 0.5 eV of the gap. At 600 and 900 K it is still rising at one of those limits."]}, "run_times": {"this_property": ["r²SCAN single point, 2 runs (5 atoms): 7 s (75 k-points) and 10 s (288 k-points) on 4 vCPUs (AMD EPYC).", "r²SCAN single point with band energies, 2 runs (5 atoms, 75 k-points): 8 s (bands at 41 k-points) and 9 s (bands at 68 k-points) on 4 vCPUs (AMD EPYC).", "r²SCAN+SOC single point with band energies (5 atoms, 75 k-points, bands at 38 k-points): 20 s on 4 vCPUs (Intel Xeon).", "r²SCAN+SOC single point with band energies, 2 runs (5 atoms, 75 k-points): 6 s (bands at 54 k-points) and 9 s (bands at 125 k-points) on 16 vCPUs (AMD EPYC).", "BoltzTraP2, band interpolation and Boltzmann transport (5 atoms, 8 bands, 185 irreducible k-points): 6 s on 4 vCPUs (AMD EPYC).", "BoltzTraP2, band interpolation and search for valleys (5 atoms, 8 bands, 185 irreducible k-points): 4 s on 4 vCPUs (AMD EPYC).", "Together these used 8.3 vCPU-minutes."]}}